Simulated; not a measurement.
{"series": "the reactions of one N vacancy (at N119, a vacancy of N) in a stack of SiO₂ on GaN(1-100), by the reagent", "what_changes": "the reagent", "about": "These values are gathered from the members' own records, and the series may have further members that aren't given here. A pair of members is compared in the methods that have both. The methods disagree on it if two put it in opposite orders, each by more than any stated margin, and it's otherwise too close to tell if one is within that margin. Signs are counted likewise. A percentage is null where the mean size is within the margin. Agreement between methods doesn't show that they're right.", "quantities": [{"quantity": "the barrier from the start, in eV", "methods_and_checks": ["Plane-wave PAW DFT, with waves that fade out about a cutoff of 510 eV and end at 561, the one k-point (¼, ¼, ¼) and 0.01 eV of Gaussian smearing. A learned potential proposed each route, and r²SCAN and HSE06 each relaxed its ends and its elastic band, unless a member's note says otherwise. The other hybrids are single points on HSE06's path, and the other functionals on r²SCAN's. Each member has its own lowest route, so the partner atoms can differ, as well as what the series changes. A route has a start and an end. Each is this route's own local minimum, with the reactants or the products side by side, and their lowest form can lie well under it. Against 10 measured activation energies of H₂'s reaction with dangling bonds and of the H's loss, with zero-point terms, HSE06 was 0.35 eV off on average (16% of their size). That missed our marks, but beat predicting no change between like cases. The others' mean misses were: HISS 0.36 eV (17%), r²SCAN 0.39 eV (18%). At the Si and Ge of a channel, its barriers counted from H₂ in the gas were on average 0.33 eV too low (21%), and its energies to free an H atom 0.48 eV too high (18%). Some of the measured barriers count from H₂ dissolved in the oxide, which could move that first error by 0.1 eV (6%) either way. Those are all in Si, SiGe, SiC or SiO₂, and no other material's, passivant's or step's energy was checked."], "members": [{"member": "H that leaves", "note": "The step is H in the N vacancy → the vacancy + H on a nearby anion, in a cell of charge +2. The two paths differ in whether Ga117–H270 changes, so some of the functionals' spread may come from that.", "HSE06": 2.03, "HISS": 2.31, "r²SCAN": 1.99}, {"member": "H₂", "note": "The step is the N vacancy + H₂ → 2 H on its cations, in a cell of charge +1.", "HSE06": 0.19, "HISS": 0.19, "r²SCAN": 0.13}], "agreement": {"margin": 0.05, "all methods": {"on_each_member's_sign": {"agree": 2, "disagree": 0}, "on_each_pair's_order": {"agree": 1, "disagree": 0}}, "HISS against HSE06": {"on_each_member's_sign": {"agree": 2, "disagree": 0}, "on_each_pair's_order": {"agree": 1, "disagree": 0}, "mean_difference": 0.14, "mean_absolute_difference_as_percent_of_the_mean_size": 12.6, "mean_absolute_difference_in_changes_between_members_as_percent_of_their_mean_size": 15.2}, "r²SCAN against HSE06": {"on_each_member's_sign": {"agree": 2, "disagree": 0}, "on_each_pair's_order": {"agree": 1, "disagree": 0}, "mean_difference": -0.05, "mean_absolute_difference_as_percent_of_the_mean_size": 4.5, "mean_absolute_difference_in_changes_between_members_as_percent_of_their_mean_size": 1.1}}}, {"quantity": "the reverse barrier, in eV", "methods_and_checks": ["Plane-wave PAW DFT, with waves that fade out about a cutoff of 510 eV and end at 561, the one k-point (¼, ¼, ¼) and 0.01 eV of Gaussian smearing. A learned potential proposed each route, and r²SCAN and HSE06 each relaxed its ends and its elastic band, unless a member's note says otherwise. The other hybrids are single points on HSE06's path, and the other functionals on r²SCAN's. Each member has its own lowest route, so the partner atoms can differ, as well as what the series changes. A route has a start and an end. Each is this route's own local minimum, with the reactants or the products side by side, and their lowest form can lie well under it. Against 10 measured activation energies of H₂'s reaction with dangling bonds and of the H's loss, with zero-point terms, HSE06 was 0.35 eV off on average (16% of their size). That missed our marks, but beat predicting no change between like cases. The others' mean misses were: HISS 0.36 eV (17%), r²SCAN 0.39 eV (18%). At the Si and Ge of a channel, its barriers counted from H₂ in the gas were on average 0.33 eV too low (21%), and its energies to free an H atom 0.48 eV too high (18%). Some of the measured barriers count from H₂ dissolved in the oxide, which could move that first error by 0.1 eV (6%) either way. Those are all in Si, SiGe, SiC or SiO₂, and no other material's, passivant's or step's energy was checked."], "members": [{"member": "H that leaves", "note": "The step is H in the N vacancy → the vacancy + H on a nearby anion, in a cell of charge +2. The two paths differ in whether Ga117–H270 changes, so some of the functionals' spread may come from that.", "HSE06": 1.2, "HISS": 1.29, "r²SCAN": 1.11}, {"member": "H₂", "note": "The step is the N vacancy + H₂ → 2 H on its cations, in a cell of charge +1.", "HSE06": 1.19, "HISS": 1.41, "r²SCAN": 1.14}], "agreement": {"margin": 0.05, "all methods": {"on_each_member's_sign": {"agree": 2, "disagree": 0}, "on_each_pair's_order": {"agree": 0, "disagree": 0, "too_close_to_tell": 1}}, "HISS against HSE06": {"on_each_member's_sign": {"agree": 2, "disagree": 0}, "on_each_pair's_order": {"agree": 0, "disagree": 0, "too_close_to_tell": 1}, "mean_difference": 0.155, "mean_absolute_difference_as_percent_of_the_mean_size": 13.0, "mean_absolute_difference_in_changes_between_members_as_percent_of_their_mean_size": null}, "r²SCAN against HSE06": {"on_each_member's_sign": {"agree": 2, "disagree": 0}, "on_each_pair's_order": {"agree": 0, "disagree": 0, "too_close_to_tell": 1}, "mean_difference": -0.07, "mean_absolute_difference_as_percent_of_the_mean_size": 5.9, "mean_absolute_difference_in_changes_between_members_as_percent_of_their_mean_size": null}}}, {"quantity": "the reaction energy, in eV", "methods_and_checks": ["Plane-wave PAW DFT, with waves that fade out about a cutoff of 510 eV and end at 561, the one k-point (¼, ¼, ¼) and 0.01 eV of Gaussian smearing. A learned potential proposed each route, and r²SCAN and HSE06 each relaxed its ends and its elastic band, unless a member's note says otherwise. The other hybrids are single points on HSE06's path, and the other functionals on r²SCAN's. Each member has its own lowest route, so the partner atoms can differ, as well as what the series changes. A route has a start and an end. Each is this route's own local minimum, with the reactants or the products side by side, and their lowest form can lie well under it. Against 10 measured activation energies of H₂'s reaction with dangling bonds and of the H's loss, with zero-point terms, HSE06 was 0.35 eV off on average (16% of their size). That missed our marks, but beat predicting no change between like cases. The others' mean misses were: HISS 0.36 eV (17%), r²SCAN 0.39 eV (18%). At the Si and Ge of a channel, its barriers counted from H₂ in the gas were on average 0.33 eV too low (21%), and its energies to free an H atom 0.48 eV too high (18%). Some of the measured barriers count from H₂ dissolved in the oxide, which could move that first error by 0.1 eV (6%) either way. Those are all in Si, SiGe, SiC or SiO₂, and no other material's, passivant's or step's energy was checked."], "members": [{"member": "H that leaves", "note": "The step is H in the N vacancy → the vacancy + H on a nearby anion, in a cell of charge +2. The two paths differ in whether Ga117–H270 changes, so some of the functionals' spread may come from that.", "HSE06": 0.84, "HISS": 1.02, "r²SCAN": 0.88}, {"member": "H₂", "note": "The step is the N vacancy + H₂ → 2 H on its cations, in a cell of charge +1.", "HSE06": -0.99, "HISS": -1.22, "r²SCAN": -1.0}], "agreement": {"margin": 0.05, "all methods": {"on_each_member's_sign": {"agree": 2, "disagree": 0}, "on_each_pair's_order": {"agree": 1, "disagree": 0}}, "HISS against HSE06": {"on_each_member's_sign": {"agree": 2, "disagree": 0}, "on_each_pair's_order": {"agree": 1, "disagree": 0}, "mean_difference": -0.025, "mean_absolute_difference_as_percent_of_the_mean_size": 22.4, "mean_absolute_difference_in_changes_between_members_as_percent_of_their_mean_size": 22.4}, "r²SCAN against HSE06": {"on_each_member's_sign": {"agree": 2, "disagree": 0}, "on_each_pair's_order": {"agree": 1, "disagree": 0}, "mean_difference": 0.015, "mean_absolute_difference_as_percent_of_the_mean_size": 2.7, "mean_absolute_difference_in_changes_between_members_as_percent_of_their_mean_size": 2.7}}}]}